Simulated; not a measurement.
{"formula": "Ti3TaPd2", "space_group": "P4/mmm", "property": "magnetocrystalline anisotropy and orbital moments", "method": {"name": "r²SCAN with spin–orbit coupling, in the projected form, by second variation, summed by tetrahedra", "program": "dft", "known_error": "On 20 ferromagnetic metals in our tests, given their measured structures and orders, it had the measured easy direction for 16 and the anisotropy constant within a factor of two for 10, but another order can reverse its sign. r²SCAN has no unique form for spins that can tilt. On 60 random magnets with small cells, in the DFT code but with smearing, older PAW data and coarser k-meshes, the spin–orbit part in its multicollinear form, which we trust less, differed from the projected form's by a median of 21%, and had the other sign for 6. In the projected form, second variation came within 10% of self-consistent runs for 56 of the 58 of those that had both."}, "notes": ["With so heavy an element, second variation can be a third off a self-consistent result.", "The anisotropy is for 0 K, and includes the dipolar energy. We haven't tested the orbital moments against measurements.", "The remaining notes are on the crystal's structure and ground state.", "r²SCAN can give a metal moments that are too large, or that the real one lacks, and can choose the wrong order."], "caution": "The crystal's structure or ground state is in some doubt; see the notes after the results.", "structure": {"cell": {"a": 3.011, "c": 10.791}, "sites": [["Ti", "1a", 0, 0, 0], ["Ti", "2g", 0, 0, 0.3242], ["Ta", "1d", 0.5, 0.5, 0.5], ["Pd", "2h", 0.5, 0.5, 0.1698]], "relaxed_in": "r²SCAN", "starting_structure": "a calculated one from the Alexandria database"}, "values": {"anisotropy_constant_MJ_per_m3": 0.67, "anisotropy_energy_meV_per_magnetic_atom": 0.41, "easy_axis": "c", "hard_axis": "b", "direction_is_clear_of_the_k_point_error": true, "orbital_moments_μB": {"spins along c": {"Ti1": -0.004, "Pd": 0.001}, "spins along a": {"Ti1": 0.002, "Pd": -0.003}}}, "ground_state": {"method": "r²SCAN", "program": "dft", "energy_above_hull_meV_per_atom": 46, "magnetic_order": "antiferromagnetic", "kind_of_order_is_decided_in_this_method": false}, "notes_on_the_results": {"notes": ["In the calculated order, spins are opposed in 1/4 of the Ti1–Ti1 pairs at 3.01 Å and in half at 4.26 Å. An element's sites are numbered as they come in the structure. The real crystal's pattern can be another.", "Spin–orbit coupling is added to the collinear state by second variation. In r²SCAN the spin moments within atomic spheres are Ti1 ±0.77 μB.", "The easiest direction is c. Spins along a cost 0.41 meV per magnetic atom more, and along b, the hardest, 0.44. The barrier between the first two is K = 0.67 MJ/m³, to within about 0.19 from the k-points and how they are summed. The order has less symmetry than the crystal, and this is for the domain whose spins are reversed by the shortest step along b and kept by that along a.", "In meV per magnetic atom, the energy along a less that along c is made of +0.183 from spin–orbit coupling in second variation with smearing, +0.233 from removing the smearing and −0.007 from the dipolar fields between the atoms (without a sample's shape). Half the change in each element's spin–orbit energy is Ti +0.002, Ta +0.176, Pd −0.034. That splits what two elements cause together equally between them, and would add up to the first part if second order were exact. The shares leave out what removing the smearing adds, so they are at best a rough guide to which element causes the anisotropy.", "Orbital moments are means over a site's atoms, projected on orthogonalised (Löwdin) atomic orbitals, in second variation, and positive where parallel to the atom's spin.", "The dipolar part is summed over the spin density of the run without spin–orbit coupling. It leaves out each atom's field on itself, taking an atom to be all the points that lie nearest to it.", "In its projected form, r²SCAN sees the spin density only along the direction that is being tested, so a tilt of the spins away from that direction has no exchange field.", "The finest k-mesh has 2,916 points. The directions' energies are summed on it by tetrahedra, which have no smearing but converge more slowly with the k-mesh. The density, the spin and orbital moments and the elements' shares have a Gaussian smearing of 0.1 eV. The PAW data and the cutoff, of 429 eV, are the defaults of the DFT code.", "The remaining notes are on the crystal's structure and ground state.", "The magnetic order is undecided, since the lowest states are too close to rank with confidence.", "In its magnetic order, a distortion shifts atoms by up to 0.09 Å, which is averaged out in the structure that is given."]}, "run_times": {"this_property": ["r²SCAN single point (24 atoms, 108 k-points, spin-polarised): 2.7 min on 8 vCPUs (Intel Xeon).", "NumPy and SciPy, dipolar sum over the spin density: 31 s on 8 vCPUs (Intel Xeon).", "r²SCAN single point with force-theorem magnetic anisotropy, continued from the converged state, 2 runs (24 atoms, 108 k-points, spin-polarised): 17 min (864-point k-mesh for the non-self-consistent bands) and 29 min (2,916-point k-mesh for the non-self-consistent bands) on 8 vCPUs (Intel Xeon).", "Together these used 6.5 vCPU-hours."]}}